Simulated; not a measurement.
{"formula": "La4MgAgZn2", "space_group": "R-3m", "property": "Bader charges", "method": {"name": "r²SCAN, with Bader's analysis of the density", "program": "our DFT code", "known_error": "In our tests on over 100 crystals, our DFT code's and VASP's mean charges of an element differed by 0.01 e in the median, and by about 0.3 e at most, in perchlorates, where our DFT code's match a calculation with all the electrons."}, "notes": ["Sites are numbered by element in the order of the structure's list, and are given only where an element's atoms differ by 0.05 e or more.", "A Bader charge is not an oxidation state: in a salt it's usually smaller, and in an alloy it also counts how the atoms share the space.", "Our own script averages the atoms' charges, and gives any maximum of the density on a bond between two like atoms of a non-metal or metalloid to those atoms.", "Electrons between the atoms, as in an electride, count as an atom's unless the density has a maximum there."], "values": {"mean_charges_e": {"La": 1.06, "Mg": -0.07, "Ag": -1.42, "Zn": -1.36}, "charges_of_unlike_sites_e": {"La1": 1.12, "La2": 0.99}, "mean_basin_volumes_Å3": {"La": 27.2, "Mg": 22.2, "Ag": 31.4, "Zn": 30.6}}, "structure": {"cell": {"a": 5.406, "c": 26.474}, "sites": [["La", "6c", 0, 0, 0.1281], ["La", "6c", 0, 0, 0.3792], ["Mg", "3a", 0, 0, 0], ["Ag", "3b", 0, 0, 0.5], ["Zn", "6c", 0, 0, 0.2579]], "relaxed_in": "r²SCAN", "starting_structure": "a calculated one from the Alexandria database"}, "ground_state": {"method": "r²SCAN", "program": "our DFT code", "energy_above_hull_meV_per_atom": 25, "magnetic_order": "none"}, "run_times": {"this_property": ["Our DFT code, r²SCAN single point with Bader charges (8 atoms, 500 k-points): 27 s on 4 vCPUs (AMD EPYC)."]}}